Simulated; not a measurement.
{"material": "amorphous SiO₂/largely crystalline HfO₂ with an oxide layer of 75% V and 25% Ta", "family": "dipole layers between amorphous silica and largely crystalline hafnia", "design": {"dopant": "Ta", "codopant": "V", "share": 75}, "added_cations_1e14_per_cm2": {"Ta": 1.81, "V": 5.44}, "method": "Learned potentials made this structure. NEP89 quenched the two films, and PET-MAD relaxed them, and then, with every mass set to 25 u, melted the middle of the stack at 5000 K, held it at 3200 K for 4.5 ps, cooled it to 1400 K in 9 ps and then to 100 K, and relaxed it. r²SCAN at 500 eV (PAW, Γ point, dipole correction) then relaxed it for up to 12 steps, towards 0.12 eV/Å. Atoms tagged 0 stayed where the potentials put them, and those tagged 2 moved as one body. The undoped stacks' and crystalline oxides' values were calculated beforehand in the DFT code, with the same PAW files. A threshold shift is the vacuum step of a blank, which is the same stack with a layer of HfO₂, less this stack's.", "check_against_measurements": "This method missed its check: for six elements, differences between mean shifts were 0.32 V off, where 0.25 was allowed and predicting no change gives 0.44. That supports a large change's direction, and not its size. The other quantities are unchecked. No measured shift was compared for V.", "limits": "There is no silicon channel, gate metal or fixed charge, and the layer was put at the interface by hand. The potentials have no explicit long-range electrostatics. PET-MAD's energies favour large dipoles more than r²SCAN's do, so it probably exaggerates differences between layers. The slab's free faces can set its gap. The melt's height is fixed by an assumed volume for each oxide, which the added thickness mostly repeats.", "note": "This is one small glass. Its step scatters from glass to glass by 0.6 to 1.2 V, depending on the layer, so only the mean of many is a prediction. A state's shares are as the DFT code divides it among the atoms, and another division would give other shares.", "zero_of_the_shifts": "The blank only adds HfO₂ to HfO₂, which should shift nothing, yet its vacuum step lies 0.26 ± 0.05 V from that of the stack with no layer, for an unknown cause. So the zero of these shifts is unsure by about that much, and those from the blank were mostly more negative than the measured ones.", "threshold_shift_of_all_cells_V": {"mean": -0.383, "standard_error": 0.068, "cells": 124, "mean_from_the_stack_with_no_layer": -0.123}, "r2SCAN": {"vacuum_step_hafnia_less_silica_eV": -0.911, "slab_gap_eV": 2.157, "highest_filled_state_shares": {"O": 0.95, "Si": 0.0, "Hf": 0.04, "V": 0.0, "Ta": 0.0}, "lowest_empty_state_shares": {"O": 0.26, "Si": 0.02, "Hf": 0.0, "V": 0.72, "Ta": 0.0}, "threshold_shift_V": -0.096, "largest_force_left_eV_per_angstrom": 0.072, "dopants": {"Ta": {"effective_coordination_number": 4.71, "oxygen_bond_angstrom": 1.929, "share_of_its_oxygens_on_Si": 0.09, "share_of_its_oxygens_on_Hf": 0.55}, "V": {"effective_coordination_number": 3.47, "oxygen_bond_angstrom": 1.698, "share_of_its_oxygens_on_Si": 0.14, "share_of_its_oxygens_on_Hf": 0.38}}, "Si_O_Si_bridges": 46, "oxygens_on_one_Si": 4, "O_O_bonds": 0}, "structure_from_the_learned_potentials": {"cell_angstrom": [10.5, 10.5, 30.0], "elements": "O Si O Si O O O O O O Si O Si O O O O Si O Si O O O Si O O Si O O O O Si Si Si O O Si O Si O O O O O O O Si Si Si O Si O Si Si O Si O O O O Si O Si Si O O O O O O Si O O Hf O O Hf Hf Hf Hf O Hf O O Hf O Hf Hf Hf Hf O Hf O O O Hf O O Hf Hf O O O O O O O O O O O Hf Hf O O O O O Hf O Hf Hf O Hf Hf O O O Hf O O O O O O O Hf O O O O O O O V O O O O O O O O O V O O O O O V Ta O V O Ta O O O V V O", "tags": "0111001110100100101001000110011000001110001100011101000001111011111110112112122221121222211112211221122221221212112122212112111222211211111212111111111111111111111111111111", "positions_angstrom": [[3.092, 1.121, 7.626], [0.212, 8.627, 11.567], [5.386, 5.804, 9.788], [5.719, 9.067, 10.832], [2.183, 6.984, 5.835], [3.866, 6.94, 7.876], [1.639, 2.221, 9.605], [10.277, 7.814, 10.236], [2.778, 0.93, 11.562], [9.058, 6.115, 8.544], [2.73, 9.952, 10.832], [5.565, 9.463, 7.468], [1.804, 0.98, 8.592], [0.477, 5.273, 10.215], [3.583, 2.873, 5.812], [0.832, 9.074, 6.473], [9.315, 1.42, 9.956], [8.568, 6.41, 7.034], [1.919, 10.121, 9.442], [7.041, 9.083, 8.029], [3.903, 4.361, 8.109], [10.234, 7.796, 12.851], [1.005, 6.893, 8.146], [4.42, 4.039, 6.595], [9.868, 6.897, 6.144], [5.597, 7.686, 11.659], [6.716, 1.322, 11.699], [9.535, 0.22, 5.465], [8.294, 2.97, 8.095], [0.367, 1.919, 12.0], [4.195, 9.435, 10.437], [8.001, 0.454, 5.998], [0.483, 0.132, 6.2], [3.167, 1.306, 6.021], [6.786, 10.088, 5.26], [8.024, 4.979, 6.411], [1.814, 5.167, 11.156], [7.476, 5.973, 11.452], [8.408, 4.749, 11.931], [7.524, 7.674, 7.276], [7.779, 2.079, 5.819], [0.487, 0.898, 7.647], [6.8, 8.888, 9.612], [9.682, 5.221, 12.773], [7.997, 10.326, 7.527], [5.934, 3.531, 6.802], [3.774, 6.914, 6.231], [8.25, 2.601, 9.66], [1.774, 2.18, 11.224], [8.317, 4.596, 15.09], [7.532, 3.424, 6.743], [5.177, 5.098, 12.413], [3.947, 5.738, 8.982], [5.308, 9.598, 5.871], [4.627, 8.132, 5.519], [0.841, 7.464, 6.623], [4.285, 0.281, 5.453], [6.807, 2.031, 10.212], [6.266, 10.295, 11.697], [9.903, 9.998, 11.609], [9.585, 1.051, 11.518], [4.343, 5.45, 5.767], [10.441, 6.508, 9.304], [5.868, 6.137, 11.307], [8.676, 3.838, 10.632], [1.615, 5.988, 12.531], [2.266, 3.669, 11.599], [2.92, 5.855, 10.205], [8.221, 1.386, 12.332], [1.712, 0.873, 5.388], [0.236, 6.34, 13.329], [8.409, 0.263, 18.832], [3.746, 3.115, 22.733], [6.376, 8.117, 19.091], [2.591, 3.11, 19.119], [8.946, 8.362, 24.688], [1.312, 8.325, 19.594], [10.243, 3.11, 24.316], [2.332, 8.363, 23.215], [4.995, 3.111, 24.317], [6.466, 10.111, 22.926], [6.633, 1.433, 19.301], [5.156, 1.423, 20.789], [8.995, 6.61, 22.73], [9.272, 10.166, 20.65], [8.946, 1.364, 24.688], [10.243, 6.61, 24.316], [10.244, 10.11, 24.317], [7.58, 1.361, 23.212], [1.36, 4.762, 19.215], [2.664, 8.452, 21.111], [3.947, 3.093, 20.609], [0.105, 3.051, 19.019], [8.995, 10.11, 22.73], [3.697, 8.364, 24.691], [6.622, 4.806, 19.405], [10.39, 8.328, 21.048], [3.696, 4.868, 24.692], [2.33, 4.864, 23.216], [3.95, 6.478, 20.615], [5.216, 6.365, 18.878], [0.887, 4.861, 24.738], [3.696, 1.364, 24.69], [8.946, 4.863, 24.688], [1.218, 6.613, 22.927], [5.04, 8.268, 17.357], [8.996, 3.111, 22.729], [6.14, 8.36, 24.736], [10.391, 1.432, 20.93], [6.468, 3.11, 22.927], [10.364, 7.075, 18.861], [4.994, 10.11, 24.317], [1.268, 1.453, 19.402], [7.843, 8.508, 20.81], [6.139, 1.361, 24.738], [7.711, 6.55, 19.143], [1.217, 3.111, 22.928], [1.218, 10.113, 22.928], [7.581, 4.861, 23.212], [7.829, 1.268, 21.089], [2.33, 1.362, 23.216], [9.16, 6.714, 20.567], [7.277, 9.084, 17.25], [7.58, 8.362, 23.213], [4.185, 10.084, 20.665], [2.601, 4.786, 21.08], [5.274, 3.111, 18.854], [3.746, 10.112, 22.732], [4.994, 6.61, 24.316], [6.466, 6.611, 22.925], [3.746, 6.614, 22.732], [7.878, 4.902, 21.096], [5.715, 10.087, 19.21], [0.888, 8.361, 24.74], [7.828, 3.116, 19.273], [2.618, 1.297, 21.011], [9.277, 3.166, 20.622], [5.144, 4.771, 20.847], [10.363, 4.997, 20.591], [0.888, 1.36, 24.74], [1.402, 0.791, 17.261], [6.139, 4.86, 24.738], [5.109, 8.202, 20.707], [0.352, 10.087, 19.286], [2.421, 9.987, 17.3], [7.454, 3.888, 12.972], [5.572, 2.156, 12.54], [6.045, 1.362, 17.17], [3.493, 6.93, 15.693], [1.823, 8.904, 11.67], [9.933, 8.867, 16.615], [6.904, 4.465, 17.338], [1.041, 5.39, 17.327], [6.065, 10.012, 14.802], [7.6, 5.493, 16.159], [2.947, 10.065, 18.985], [8.648, 0.631, 16.054], [5.509, 3.498, 14.953], [1.695, 8.374, 17.349], [4.32, 4.802, 16.982], [4.967, 3.197, 16.91], [5.672, 10.068, 16.475], [0.433, 6.48, 14.914], [4.702, 6.603, 16.643], [6.102, 6.396, 15.602], [0.198, 6.955, 16.76], [3.68, 10.2, 16.201], [2.469, 6.578, 19.291], [3.658, 2.39, 16.641], [5.804, 3.695, 13.325], [8.809, 10.025, 17.166], [8.867, 6.53, 16.752]]}, "structure_after_r2SCAN": {"cell_angstrom": [10.5, 10.5, 30.0], "elements": "O Si O Si O O O O O O Si O Si O O O O Si O Si O O O Si O O Si O O O O Si Si Si O O Si O Si O O O O O O O Si Si Si O Si O Si Si O Si O O O O Si O Si Si O O O O O O Si O O Hf O O Hf Hf Hf Hf O Hf O O Hf O Hf Hf Hf Hf O Hf O O O Hf O O Hf Hf O O O O O O O O O O O Hf Hf O O O O O Hf O Hf Hf O Hf Hf O O O Hf O O O O O O O Hf O O O O O O O V O O O O O O O O O V O O O O O V Ta O V O Ta O O O V V O", "tags": "0111001110100100101001000110011000001110001100011101000001111011111110112112122221121222211112211221122221221212112122212112111222211211111212111111111111111111111111111111", "positions_angstrom": [[3.092, 1.121, 7.626], [0.226, 8.608, 11.571], [5.397, 5.812, 9.766], [5.729, 9.053, 10.83], [2.183, 6.984, 5.835], [3.866, 6.94, 7.876], [1.64, 2.218, 9.603], [10.286, 7.778, 10.254], [2.797, 0.916, 11.541], [9.058, 6.115, 8.544], [2.743, 9.935, 10.821], [5.565, 9.463, 7.468], [1.804, 0.98, 8.592], [0.494, 5.242, 10.192], [3.583, 2.873, 5.812], [0.832, 9.074, 6.473], [9.319, 1.389, 9.942], [8.568, 6.41, 7.034], [1.931, 10.117, 9.431], [7.041, 9.083, 8.029], [3.903, 4.361, 8.109], [10.266, 7.79, 12.868], [1.005, 6.893, 8.146], [4.42, 4.039, 6.595], [9.868, 6.897, 6.144], [5.63, 7.672, 11.658], [6.734, 1.303, 11.702], [9.535, 0.22, 5.465], [8.294, 2.97, 8.095], [0.38, 1.891, 11.982], [4.205, 9.405, 10.429], [8.001, 0.454, 5.998], [0.483, 0.132, 6.2], [3.167, 1.306, 6.021], [6.786, 10.088, 5.26], [8.024, 4.979, 6.411], [1.824, 5.145, 11.142], [7.513, 5.957, 11.392], [8.447, 4.746, 11.898], [7.524, 7.674, 7.276], [7.779, 2.079, 5.819], [0.487, 0.898, 7.647], [6.806, 8.884, 9.608], [9.712, 5.229, 12.742], [7.997, 10.326, 7.527], [5.934, 3.531, 6.802], [3.774, 6.914, 6.231], [8.266, 2.581, 9.656], [1.789, 2.164, 11.22], [8.403, 4.606, 15.037], [7.532, 3.424, 6.743], [5.22, 5.084, 12.372], [3.947, 5.738, 8.982], [5.308, 9.598, 5.871], [4.627, 8.132, 5.519], [0.841, 7.464, 6.623], [4.285, 0.281, 5.453], [6.823, 2.021, 10.22], [6.267, 10.281, 11.698], [9.906, 9.972, 11.589], [9.599, 1.024, 11.504], [4.343, 5.45, 5.767], [10.447, 6.49, 9.302], [5.905, 6.131, 11.278], [8.723, 3.811, 10.62], [1.64, 5.98, 12.507], [2.279, 3.652, 11.593], [2.928, 5.847, 10.204], [8.239, 1.362, 12.327], [1.712, 0.873, 5.388], [0.274, 6.33, 13.323], [8.52, 0.337, 18.811], [3.88, 3.19, 22.7], [6.495, 8.198, 19.05], [2.708, 3.173, 19.095], [9.081, 8.437, 24.654], [1.439, 8.394, 19.557], [10.378, 3.186, 24.282], [2.466, 8.438, 23.181], [5.13, 3.186, 24.284], [6.601, 10.186, 22.892], [6.752, 1.512, 19.274], [5.289, 1.499, 20.765], [9.13, 6.685, 22.696], [9.399, 10.234, 20.62], [9.08, 1.439, 24.654], [10.377, 6.685, 24.282], [10.379, 10.185, 24.283], [7.714, 1.436, 23.178], [1.479, 4.826, 19.202], [2.792, 8.539, 21.069], [4.069, 3.167, 20.583], [0.222, 3.116, 18.988], [9.13, 10.185, 22.697], [3.832, 8.439, 24.658], [6.738, 4.885, 19.379], [10.524, 8.391, 21.01], [3.831, 4.943, 24.658], [2.465, 4.939, 23.182], [4.078, 6.564, 20.583], [5.333, 6.453, 18.847], [1.022, 4.936, 24.704], [3.831, 1.439, 24.657], [9.081, 4.938, 24.655], [1.352, 6.688, 22.893], [5.191, 8.333, 17.298], [9.131, 3.186, 22.696], [6.274, 8.435, 24.702], [10.529, 1.493, 20.886], [6.603, 3.186, 22.893], [10.503, 7.117, 18.83], [5.129, 10.185, 24.283], [1.39, 1.515, 19.36], [7.973, 8.59, 20.763], [6.273, 1.436, 24.705], [7.83, 6.624, 19.112], [1.352, 3.186, 22.895], [1.352, 10.188, 22.894], [7.716, 4.936, 23.179], [7.965, 1.348, 21.051], [2.464, 1.438, 23.183], [9.286, 6.779, 20.53], [7.419, 9.186, 17.218], [7.714, 8.437, 23.179], [4.304, 10.169, 20.629], [2.727, 4.859, 21.04], [5.381, 3.19, 18.839], [3.88, 10.187, 22.699], [5.128, 6.685, 24.282], [6.601, 6.686, 22.892], [3.881, 6.689, 22.698], [8.005, 4.976, 21.058], [5.807, 10.174, 19.138], [1.023, 8.436, 24.706], [7.942, 3.192, 19.247], [2.753, 1.354, 20.967], [9.398, 3.229, 20.588], [5.267, 4.852, 20.82], [10.483, 5.062, 20.57], [1.023, 1.436, 24.706], [1.52, 0.847, 17.215], [6.273, 4.935, 24.704], [5.24, 8.29, 20.668], [0.449, 10.145, 19.221], [2.539, 10.044, 17.248], [7.49, 3.887, 12.934], [5.604, 2.139, 12.556], [6.168, 1.48, 17.129], [3.665, 7.022, 15.601], [1.834, 8.891, 11.654], [10.045, 8.877, 16.617], [7.004, 4.506, 17.307], [1.194, 5.432, 17.304], [6.208, 10.137, 14.779], [7.722, 5.516, 16.125], [3.05, 10.123, 18.941], [8.844, 0.694, 16.045], [5.59, 3.57, 14.927], [1.836, 8.418, 17.284], [4.447, 4.893, 16.953], [5.081, 3.27, 16.908], [5.819, 10.171, 16.451], [0.517, 6.458, 14.899], [4.842, 6.671, 16.585], [6.262, 6.454, 15.557], [0.331, 6.982, 16.742], [3.834, 10.304, 16.204], [2.592, 6.652, 19.269], [3.761, 2.475, 16.643], [5.846, 3.696, 13.297], [8.975, 10.093, 17.164], [9.003, 6.514, 16.744]]}, "run_times": ["melt and quench of 2 cells with the learned potential PET-MAD, 64 runs (172 atoms): 4,335 to 5,712 s each on 4 vCPUs (AMD EPYC).", "r²SCAN relaxation, 128 runs (172 atoms): 114 to 1,247 s each on 16 vCPUs (AMD EPYC, Intel Xeon).", "HSE06 single point, 4 runs (172 atoms): 740 to 2,369 s each on 16 vCPUs (AMD EPYC, Intel Xeon)."]}